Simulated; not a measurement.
{"formula": "NaBi2MnO6", "space_group": "R3", "property": "magnetic ground state among collinear orders", "method": {"name": "r²SCAN+U (U = 1.7 eV on Mn)", "program": "dft", "known_error": "On oxides and halides with a U in our tests, it told rightly whether a magnet has a net moment or is an antiferromagnet in 158 of 184, missed measured ordered moments by 0.3 μB on average, and gave an order to 10 of 11 that really have none. Its competing phases and elements may have used any of our builds. Put on one zero, their energies agreed within 0.13 meV per atom in nine of ten, but about one magnetic run in fifty ended in another state."}, "notes": ["The moments are spins alone, and a site's is that within a sphere whose radius is about 0.4 of its atom's shortest bond.", "A label such as Bi1 counts that element's sites, in the structure's order.", "The values with spin–orbit coupling rest on a further run, with no atom moved and the spins started along c. All the others leave it out.", "In our tests on oxides, the gap in r²SCAN with a U missed measured ones by 0.5 eV on average, and was about as often too wide as too narrow."], "caution": "Some of these results are doubtful; see the notes after them.", "values": {"magnetic_order": "ferromagnetic", "kind_of_order_is_decided_in_this_method": true, "net_moment_μB_per_formula_unit": 2.0, "magnetisation_T": 0.18, "site_moments_μB": {"Bi1": -0.09, "Mn": 2.58, "O1": -0.19, "O2": -0.08}, "with_spin_orbit": {"sizes_of_spin_moments_μB": {"Mn": 2.58, "O": {"from": 0.08, "to": 0.19}}, "net_spin_moment_μB_per_formula_unit": 1.99}, "without_it_on_the_same_k_points": {"sizes_of_spin_moments_μB": {"Mn": 2.58, "O": {"from": 0.08, "to": 0.19}}, "net_spin_moment_μB_per_formula_unit": 2.0}, "list_of_orders": [{"order": "parallel spins", "energy_meV_per_magnetic_atom": 0}, {"order": "spins opposed in none of the Mn–Mn pairs at 5.56 Å and half at 5.82 Å", "energy_meV_per_magnetic_atom": 3.0}, {"order": "spins opposed in none of the Mn–Mn pairs at 5.56 Å and all at 5.82 Å", "energy_meV_per_magnetic_atom": 6.0}, {"order": "spins opposed in 2/3 of the Mn–Mn pairs at 5.56 Å and 2/3 at 5.82 Å", "energy_meV_per_magnetic_atom": 95}]}, "structure": {"cell": {"a": 5.558, "c": 14.551}, "sites": [["Na", "3a", 0, 0, 0], ["Bi", "3a", 0, 0, 0.2142], ["Bi", "3a", 0, 0, 0.7263], ["Mn", "3a", 0, 0, 0.5166], ["O", "9b", 0.0177, 0.7424, 0.6007], ["O", "9b", 0.0805, 0.3468, 0.1149]], "relaxed_in": "r²SCAN+U (U = 1.7 eV on Mn)", "starting_structure": "a calculated one from the Alexandria database"}, "ground_state": {"method": "r²SCAN+U", "program": "dft", "energy_above_hull_meV_per_atom": 57}, "notes_on_the_results": {"notes": ["By their coarse meshes of k-points, the list's energies can be several meV off.", "This is the lowest state found from six collinear starts. The list's distances and energies, per Mn, are from rougher runs with fewer k-points, on the structure relaxed from parallel spins. With the full k-points, and relaxed only where that promised a gain, the best other state of short period (spins opposed in none of the pairs at 5.56 Å and all at 5.82 Å) lies 6.0 meV per Mn higher. An order that turns over less often, as with two layers up and two down, or unevenly, as with one spin in four, lies closer to parallel spins, at +3.1 meV per Mn with the full k-points, but isn't counted as the best other state. The list leaves out further states, from +97 up."]}}